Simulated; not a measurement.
{"material": "amorphous SiO₂/largely crystalline HfO₂ with an oxide layer of 50% Sm and 50% Sr", "family": "dipole layers between amorphous silica and largely crystalline hafnia", "design": {"dopant": "Sm", "codopant": "Sr", "share": 50}, "added_cations_1e14_per_cm2": {"Sm": 3.63, "Sr": 3.63}, "method": "Learned potentials made this structure. NEP89 quenched the two films, and PET-MAD relaxed them, and then, with every mass set to 25 u, melted the middle of the stack at 5000 K, held it at 3200 K for 4.5 ps, cooled it to 1400 K in 9 ps and then to 100 K, and relaxed it. r²SCAN in our DFT code at 500 eV (PAW, Γ point, dipole correction) then relaxed it for up to 12 steps, towards 0.12 eV/Å. Atoms tagged 0 stayed where the potentials put them, and those tagged 2 moved as one body. The undoped stacks' and crystalline oxides' values were calculated beforehand in our DFT code, with the same PAW files. A threshold shift is the vacuum step of a blank, which is the same stack with a layer of HfO₂, less this stack's. The learned potential is poor for open 4f shells, so it melted Y in place of Sm, and only the DFT relaxation tells the two apart. There Sm is trivalent, with its 4f electrons held in the core, so their levels are left out of the gap.", "check_against_measurements": "This method missed its check: for six elements, differences between mean shifts were 0.32 V off, where 0.25 was allowed and predicting no change gives 0.44. That supports a large change's direction, and not its size. The other quantities are unchecked. No measured shift was compared for Sm. Measured with Sr alone, in other stacks: the most negative of five caps of unknown dose (Kirsch et al., Applied Physics Letters, 2008), whose shifts were 0.25 to 0.6 V in size (Sivasubramani et al., VLSI Symposium 2007).", "limits": "There is no silicon channel, gate metal or fixed charge, and the layer was put at the interface by hand. The potentials have no explicit long-range electrostatics. PET-MAD's energies favour large dipoles more than r²SCAN's do, so it probably exaggerates differences between layers. The slab's free faces can set its gap. The melt's height is fixed by an assumed volume for each oxide, which the added thickness mostly repeats.", "note": "This is one small glass. Its step scatters from glass to glass by 0.6 to 1.2 V, depending on the layer, so only the mean of many is a prediction. A state's shares are as our DFT code divides it among the atoms, and another division would give other shares.", "caution": "Some of these results are doubtful; see the notes after them.", "zero_of_the_shifts": "The blank only adds HfO₂ to HfO₂, which should shift nothing, yet its vacuum step lies 0.26 ± 0.05 V from that of the stack with no layer, for an unknown cause. So the zero of these shifts is unsure by about that much, and those from the blank were mostly more negative than the measured ones.", "threshold_shift_of_all_cells_V": {"mean": -0.923, "standard_error": 0.067, "cells": 128, "mean_from_the_stack_with_no_layer": -0.659}, "r2SCAN": {"vacuum_step_hafnia_less_silica_eV": 0.127, "slab_gap_eV": 3.728, "highest_filled_state_shares": {"Si": 0.0, "O": 0.94, "Hf": 0.04, "Sr": 0.02, "Sm": 0.0}, "lowest_empty_state_shares": {"Si": 0.19, "O": 0.68, "Hf": 0.01, "Sr": 0.03, "Sm": 0.08}, "threshold_shift_V": -1.6, "largest_force_left_eV_per_angstrom": 0.139, "dopants": {"Sm": {"effective_coordination_number": 5.1, "oxygen_bond_angstrom": 2.311, "share_of_its_oxygens_on_Si": 0.4, "share_of_its_oxygens_on_Hf": 0.65}, "Sr": {"effective_coordination_number": 5.14, "oxygen_bond_angstrom": 2.508, "share_of_its_oxygens_on_Si": 0.42, "share_of_its_oxygens_on_Hf": 0.63}}, "Si_O_Si_bridges": 42, "oxygens_on_one_Si": 11, "O_O_bonds": 0}, "structure_from_the_learned_potentials": {"cell_angstrom": [10.5, 10.5, 29.0], "elements": "Si Si O O O O O Si O O Si O O O Si O O O Si O O Si Si O O O O Si O O O O Si O Si O Si O Si O O O O O Si O Si Si Si O O Si Si O O O O O O Si O O O O O Si O Si Si O Si O O O O Hf O Hf Hf Hf O O O O O O Hf Hf Hf O O O Hf Hf Hf O O O O O Hf O O O O Hf Hf O O Hf O Hf O O O Hf Hf O O O Hf Hf O O Hf O Hf Hf O Hf O Hf O O O O O O O O O O O O O Sr Sm O O O O Sm Sr O Sm O Sr O Sm O O Sr", "tags": "000111010100000011001001000110110001111011011111100000000101101100010110222122122112112112122112112122221111222212121212121111222122111111112222111111111111111111", "positions_angstrom": [[7.484, 8.54, 6.12], [7.099, 0.85, 6.109], [1.597, 6.34, 5.778], [7.992, 2.347, 13.154], [9.167, 6.827, 14.488], [8.402, 8.411, 10.909], [4.735, 9.194, 8.787], [1.948, 10.157, 11.102], [6.748, 2.186, 5.242], [2.363, 0.804, 10.055], [2.865, 2.581, 6.245], [6.34, 3.605, 7.353], [8.898, 7.745, 6.167], [1.711, 3.65, 5.808], [1.023, 4.974, 6.419], [5.766, 0.5, 7.008], [6.722, 5.663, 15.299], [1.83, 7.242, 12.49], [5.43, 6.338, 5.884], [4.28, 2.982, 5.605], [10.115, 2.599, 11.468], [6.027, 9.98, 8.259], [9.657, 0.68, 7.939], [4.297, 7.013, 11.189], [5.428, 6.012, 7.499], [2.886, 7.628, 7.735], [1.308, 4.886, 8.021], [6.369, 2.428, 13.054], [1.734, 6.37, 10.113], [9.919, 5.189, 6.228], [6.454, 0.358, 9.556], [7.776, 7.942, 16.173], [6.574, 5.019, 8.135], [10.076, 2.051, 8.733], [5.82, 3.424, 5.812], [1.771, 3.162, 10.015], [9.336, 1.581, 12.572], [10.236, 0.928, 13.732], [7.537, 7.013, 14.844], [6.456, 7.503, 5.454], [7.14, 2.778, 10.319], [10.186, 4.659, 9.891], [7.07, 8.876, 7.668], [6.782, 7.653, 13.566], [6.886, 4.258, 11.015], [6.241, 5.055, 9.718], [2.716, 7.172, 11.185], [5.956, 1.632, 10.432], [9.281, 9.717, 10.663], [3.097, 2.569, 7.844], [2.08, 8.963, 5.648], [1.762, 10.338, 6.479], [2.645, 7.499, 6.13], [8.332, 1.097, 7.128], [2.472, 10.2, 7.923], [7.482, 9.965, 5.308], [10.321, 6.966, 8.178], [2.593, 8.777, 10.229], [4.007, 6.961, 5.441], [0.618, 5.814, 9.117], [4.507, 2.238, 9.946], [2.395, 1.121, 5.724], [9.392, 10.064, 9.064], [5.935, 3.834, 12.284], [0.201, 0.15, 6.808], [9.241, 6.435, 7.057], [7.943, 5.784, 7.748], [0.124, 3.034, 9.975], [3.154, 8.936, 8.656], [0.387, 9.676, 11.159], [2.956, 2.2, 9.434], [5.884, 4.93, 5.156], [5.53, 4.17, 21.828], [5.532, 7.67, 21.821], [8.058, 0.676, 22.022], [0.318, 7.553, 19.678], [8.055, 7.674, 22.019], [4.274, 0.67, 23.405], [5.2, 0.739, 19.561], [9.523, 4.172, 23.417], [2.804, 7.667, 22.012], [5.805, 1.261, 12.022], [1.746, 2.503, 16.069], [0.283, 0.683, 21.824], [4.34, 5.904, 19.535], [4.169, 2.574, 19.622], [4.275, 4.168, 23.41], [8.04, 2.182, 18.488], [2.712, 9.583, 17.691], [5.563, 2.422, 23.785], [1.327, 4.114, 18.05], [0.279, 4.17, 21.834], [9.524, 7.673, 23.406], [7.951, 6.009, 18.582], [0.35, 4.227, 19.784], [3.124, 2.416, 23.84], [4.163, 3.849, 17.241], [10.294, 3.827, 14.327], [0.315, 9.424, 23.768], [0.995, 9.442, 20.175], [1.692, 9.42, 22.301], [0.281, 7.669, 21.823], [2.808, 0.673, 22.014], [3.125, 9.418, 23.826], [9.521, 2.664, 19.757], [0.212, 0.819, 19.736], [5.4, 4.223, 19.691], [6.918, 4.087, 18.126], [8.374, 5.928, 23.838], [9.527, 0.674, 23.408], [5.534, 0.68, 21.826], [1.688, 2.42, 22.314], [9.082, 0.352, 18.662], [5.563, 9.421, 23.772], [3.895, 0.816, 17.714], [6.94, 5.922, 22.31], [2.744, 2.497, 17.997], [8.055, 4.173, 22.031], [9.203, 5.433, 17.07], [3.125, 5.923, 23.836], [4.996, 7.884, 19.602], [6.942, 9.424, 22.309], [1.541, 2.433, 20.135], [9.53, 5.76, 19.819], [9.977, 7.373, 16.422], [6.721, 2.37, 20.164], [4.272, 7.667, 23.4], [1.687, 5.917, 22.313], [8.376, 9.423, 23.837], [0.138, 4.174, 16.132], [0.314, 5.925, 23.784], [6.939, 2.424, 22.316], [3.901, 9.659, 19.741], [10.112, 9.301, 15.958], [6.503, 9.502, 20.022], [2.293, 9.958, 15.782], [6.874, 5.61, 20.259], [6.54, 7.428, 18.428], [6.563, 0.87, 17.966], [1.308, 0.768, 18.073], [8.376, 2.422, 23.844], [5.563, 5.921, 23.777], [0.315, 2.42, 23.787], [2.804, 4.169, 22.028], [4.053, 8.118, 17.754], [0.857, 8.999, 13.819], [6.005, 3.89, 16.092], [1.527, 5.967, 20.174], [8.713, 0.443, 11.563], [1.262, 7.914, 17.932], [7.862, 5.385, 11.597], [6.61, 7.287, 11.554], [3.336, 1.186, 14.517], [9.191, 7.813, 18.435], [0.097, 0.911, 16.04], [2.529, 10.349, 12.547], [10.148, 5.431, 12.714], [0.952, 6.061, 15.867], [7.586, 9.316, 17.934], [5.629, 2.377, 14.474], [9.246, 2.561, 16.849], [2.88, 6.035, 17.48]]}, "structure_after_r2SCAN": {"cell_angstrom": [10.5, 10.5, 29.0], "elements": "Si Si O O O O O Si O O Si O O O Si O O O Si O O Si Si O O O O Si O O O O Si O Si O Si O Si O O O O O Si O Si Si Si O O Si Si O O O O O O Si O O O O O Si O Si Si O Si O O O O Hf O Hf Hf Hf O O O O O O Hf Hf Hf O O O Hf Hf Hf O O O O O Hf O O O O Hf Hf O O Hf O Hf O O O Hf Hf O O O Hf Hf O O Hf O Hf Hf O Hf O Hf O O O O O O O O O O O O O Sr Sm O O O O Sm Sr O Sm O Sr O Sm O O Sr", "tags": "000111010100000011001001000110110001111011011111100000000101101100010110222122122112112112122112112122221111222212121212121111222122111111112222111111111111111111", "positions_angstrom": [[7.484, 8.54, 6.12], [7.099, 0.85, 6.109], [1.597, 6.34, 5.778], [7.913, 2.271, 13.11], [9.049, 7.066, 14.202], [8.506, 8.356, 10.87], [4.735, 9.194, 8.787], [1.954, 10.18, 11.105], [6.748, 2.186, 5.242], [2.414, 0.811, 10.06], [2.865, 2.581, 6.245], [6.34, 3.605, 7.353], [8.898, 7.745, 6.167], [1.711, 3.65, 5.808], [1.023, 4.974, 6.419], [5.766, 0.5, 7.008], [6.767, 5.504, 14.74], [1.803, 7.347, 12.471], [5.43, 6.338, 5.884], [4.28, 2.982, 5.605], [10.04, 2.619, 11.394], [6.027, 9.98, 8.259], [9.657, 0.68, 7.939], [4.22, 6.977, 11.095], [5.428, 6.012, 7.499], [2.886, 7.628, 7.735], [1.308, 4.886, 8.021], [6.291, 2.339, 12.978], [1.646, 6.385, 10.141], [9.919, 5.189, 6.228], [6.484, 0.36, 9.519], [7.583, 7.566, 16.12], [6.574, 5.019, 8.135], [10.076, 2.051, 8.733], [5.82, 3.424, 5.812], [1.759, 3.16, 10.009], [9.267, 1.597, 12.454], [10.234, 0.957, 13.547], [7.441, 6.971, 14.592], [6.456, 7.503, 5.454], [7.161, 2.782, 10.265], [10.149, 4.655, 9.833], [7.07, 8.876, 7.668], [6.593, 7.812, 13.501], [6.875, 4.239, 11.003], [6.223, 5.042, 9.704], [2.661, 7.21, 11.163], [5.973, 1.645, 10.366], [9.3, 9.709, 10.617], [3.097, 2.569, 7.844], [2.08, 8.963, 5.648], [1.762, 10.338, 6.479], [2.645, 7.499, 6.13], [8.332, 1.097, 7.128], [2.472, 10.2, 7.923], [7.482, 9.965, 5.308], [10.321, 6.966, 8.178], [2.576, 8.791, 10.214], [4.007, 6.961, 5.441], [0.591, 5.808, 9.106], [4.531, 2.267, 9.886], [2.395, 1.121, 5.724], [9.399, 10.028, 9.013], [5.886, 3.762, 12.214], [0.201, 0.15, 6.808], [9.241, 6.435, 7.057], [7.943, 5.784, 7.748], [0.11, 3.046, 9.951], [3.154, 8.936, 8.656], [0.392, 9.724, 11.11], [2.964, 2.215, 9.436], [5.884, 4.93, 5.156], [5.256, 4.623, 21.454], [5.258, 8.124, 21.448], [7.784, 1.13, 21.648], [-0.02, 7.959, 19.377], [7.781, 8.128, 21.645], [4.0, 1.123, 23.032], [4.989, 1.149, 19.213], [9.249, 4.626, 23.043], [2.53, 8.12, 21.638], [5.797, 1.19, 11.913], [1.594, 2.888, 15.845], [0.009, 1.136, 21.45], [4.041, 6.34, 19.232], [3.906, 2.937, 19.404], [4.001, 4.621, 23.037], [7.793, 2.646, 18.162], [2.325, 9.952, 17.705], [5.29, 2.875, 23.411], [1.161, 4.522, 17.766], [0.005, 4.624, 21.46], [9.25, 8.127, 23.032], [7.653, 6.488, 18.228], [-0.006, 4.733, 19.392], [2.85, 2.869, 23.466], [4.025, 4.273, 17.192], [10.206, 3.98, 14.045], [0.041, 9.878, 23.394], [0.833, 9.876, 19.692], [1.418, 9.874, 21.927], [0.008, 8.122, 21.45], [2.534, 1.127, 21.641], [2.851, 9.871, 23.452], [9.247, 3.091, 19.459], [-0.098, 1.302, 19.421], [5.097, 4.654, 19.29], [6.744, 4.547, 17.809], [8.1, 6.382, 23.465], [9.253, 1.128, 23.035], [5.26, 1.134, 21.452], [1.414, 2.874, 21.94], [8.867, 0.816, 18.205], [5.289, 9.875, 23.399], [3.599, 1.171, 17.418], [6.666, 6.376, 21.937], [2.48, 2.892, 17.858], [7.781, 4.627, 21.657], [9.278, 5.739, 17.061], [2.851, 6.376, 23.463], [4.746, 8.296, 19.306], [6.668, 9.878, 21.935], [1.251, 2.899, 19.788], [9.177, 6.244, 19.609], [9.794, 7.579, 16.216], [6.459, 2.8, 19.79], [3.998, 8.121, 23.027], [1.413, 6.371, 21.939], [8.102, 9.877, 23.463], [0.042, 4.426, 15.845], [0.04, 6.378, 23.411], [6.666, 2.878, 21.942], [3.644, 10.089, 19.493], [9.395, 9.563, 15.802], [6.273, 10.001, 19.64], [1.769, 10.226, 15.734], [6.539, 6.108, 19.872], [6.217, 7.927, 18.076], [6.304, 1.422, 17.51], [1.06, 1.26, 17.836], [8.102, 2.876, 23.471], [5.289, 6.375, 23.404], [0.042, 2.873, 23.414], [2.53, 4.623, 21.654], [3.685, 8.541, 17.515], [0.728, 9.089, 13.777], [5.781, 3.955, 15.843], [1.217, 6.398, 19.803], [8.666, 0.443, 11.448], [0.908, 8.202, 17.584], [7.831, 5.376, 11.576], [6.544, 7.323, 11.445], [3.114, 1.293, 14.602], [8.876, 8.257, 18.196], [-0.236, 1.144, 15.868], [2.517, 10.344, 12.554], [10.168, 5.659, 12.553], [0.781, 6.37, 15.467], [7.382, 9.727, 17.345], [5.482, 2.247, 14.347], [9.002, 3.037, 16.536], [2.656, 6.43, 17.168]]}, "notes_on_the_results": {"known_limit": "Where our DFT code holds a lanthanide's 4f shell in the core, it uses pslibrary's PAW files with an added f projector. That projector was set by agreement with VASP, so a repeat in VASP isn't wholly independent. "}, "run_times": ["melt and quench of 2 cells with the learned potential PET-MAD, 64 runs (162 atoms): 2,085 to 5,682 s each on 4 vCPUs (AMD EPYC, Intel Xeon).", "r²SCAN relaxation in our DFT code, 128 runs (162 atoms): 158 to 825 s each on 16 vCPUs (AMD EPYC, Intel Xeon).", "HSE06 single point in our DFT code, 4 runs (162 atoms): 717 to 1,024 s each on 16 vCPUs (Intel Xeon)."]}